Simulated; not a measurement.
{"formula": "Na2Pt(OH)6", "space_group": "P-3", "property": "refractive index and optical absorption", "method": {"name": "r²SCAN+rVV10 by independent particles, moved to HSE06's gap, without excitons, local fields, phonons or spin–orbit coupling", "program": "dft", "known_error": "In our tests on 54 crystals with direct gaps over 1.2 eV, it missed the refractive index measured below the gap by 3% on average, while Abbe numbers were about a quarter too high, and absorption near the edge was often only half the measured."}, "notes": ["Local fields would lower the index and the absorption most for light polarised perpendicular to its layers. In our tests on four layered semiconductors, that index less the one within the layers was 0.2 to 0.6 too high, so a large birefringence may be half the real one, and a small one many times too small or of the wrong sign. If p, d or f levels of Pt form a band edge, spin–orbit coupling mixes them, which can brighten a weak or forbidden transition, though not one that parity forbids.", "If this gap lies between the filled and the empty d levels of Pt, excitations within that shell can absorb light far below it.", "The onsets share the error of HSE06's gap. We have no test on such crystals, and in our tests on nine compounds of Pd, Pt or Ir without moments, none an oxide, fluoride or chloride, HSE06 missed the measured gap by 0.3 eV on average, either way.", "The remaining notes are on the crystal's structure and ground state.", "In our tests on compounds of Rh, Ir, Pd, Pt or Au with oxygen or a halogen, the gap in r²SCAN+rVV10 was typically 30 to 50% narrower than HSE06's, which may itself be too wide."], "structure": {"cell": {"a": 5.758, "c": 4.545}, "sites": [["Na", "2d", "1/3", "2/3", -0.056], ["Pt", "1a", 0, 0, 0], ["O", "6g", 0.0216, 0.3025, 0.247], ["H", "6g", 0.1479, 0.3325, 0.4057]], "relaxed_in": "r²SCAN+rVV10", "starting_structure": "a measured one, of the deuterated compound, from the Crystallography Open Database"}, "values": {"refractive_index_at_long_wavelengths": 1.76, "electronic_permittivity": 3.11, "refractive_index_at_589_nm": 1.79, "refractive_index_at_589_nm_by_polarisation": {"across c": 1.78, "along c": 1.82}, "birefringence_at_long_wavelengths": 0.043, "birefringence_at_589_nm": 0.045, "abbe_number": 35, "onset_of_direct_absorption_at_1_per_μm_eV": 4.91, "onset_above_band_gap_eV": 0.42, "onset_of_direct_absorption_at_10_per_μm_eV": 5.13, "direct_absorption_at_589_nm_per_μm": 0, "efficiency_of_an_ideal_solar_cell_0.5_μm_thick_by_direct_absorption_percent": 0.0}, "ground_state": {"method": "r²SCAN+rVV10", "program": "dft", "energy_above_hull_meV_per_atom": 0, "magnetic_order": "none"}, "notes_on_the_results": {"notes": ["Every transition is moved up by 1.46 eV, which makes the least direct gap 4.51 eV, as in HSE06. The band gap in HSE06 is 4.48 eV, and without phonons nothing is absorbed between the two.", "The transition across r²SCAN+rVV10's least direct gap, at L, is forbidden or nearly so: its Kane energy 2|p|²/m is under 0.01 eV. The first transition at that point whose mean Kane energy is 1 eV or more lies 2.23 eV higher.", "Direct absorption that is under 1 per μm, but can still matter in a thick piece, begins at the least direct gap of 4.51 eV.", "Up to 12 eV, the mean ε₂, smoothed, has peaks of 0.74 at 5.2 eV, 5.7 at 6.7 eV, 6.2 at 7.8 eV and 2.1 at 11.2 eV.", "The remaining notes are on the crystal's structure and ground state.", "Its volume ends 7% smaller than in the measured structure from which it began. The calculation leaves out thermal and zero-point expansion."]}, "run_times": {"this_property": ["HSE06 single point with band energies (15 atoms, 4×4×4 k-mesh, bands at 2 k-points): 16 s on 16 vCPUs (AMD EPYC).", "r²SCAN+rVV10 single point with independent-particle optics, 2 runs (15 atoms, 150 k-points): 15 s (1 k-point for the optics, 26 empty bands) and 4.3 min (40 empty bands) on 4 vCPUs (AMD EPYC).", "Together these used 22 vCPU-minutes."]}}